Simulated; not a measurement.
{"reaction": "GaMe2F → GaMe2 + F", "what": "Loss of F from fluorodimethylgallium as a radical, in the gas", "ligands": {"Me": "methyl"}, "about": "Each species is calculated as one uncharged molecule in vacuum, in its lowest form found, whatever its form in a real solid, liquid or vapour. Molecules are chosen to fill series, and some have never been made.", "series": ["Loss of F from MMe2F as a radical, in the gas", "Loss of X from GaMe2X as a radical, in the gas", "Loss of F from GaFZ2 as a radical, in the gas", "Loss of F from GaFₙMe₃₋ₙ as a radical, in the gas"], "method": {"program": "The DFT code, in Gaussian basis sets, with all electrons and scalar relativity (X2C).", "structures": "Shapes, conformers and spins were searched with the learned potential OrbMol-v2. The lowest few of each spin were then relaxed in PBE0-D3(BJ), which also gave the harmonic vibrations. That used x2c-TZVPPall on C and H, and the energies' basis on other atoms.", "energies": "Single points on those structures, each with a search for lower electronic states, in x2c-TZVPPall (quadruple zeta from K on) with added diffuse functions, and with no counterpoise correction. Open shells are unrestricted, and so is a singlet where that lowers it. Each species has the spin that is lowest in ωB97M-V, which is the main method. ωB97M(2) is a double hybrid.", "CCSD(T)": "On restricted Hartree–Fock orbitals, in x2c-TZVPPall, plus MP2's change on going to x2c-QZVPPall with added diffuse functions. Hf to Hg instead have cc-pwCVTZ-PP and cc-pwCVQZ-PP, with core potentials. The valence is correlated, with any shells just under it, and the rest is frozen. It isn't extrapolated to a complete basis.", "thermal_terms": "An ideal gas at 1 bar, of rigid rotors with PBE0-D3(BJ)'s unscaled harmonic vibrations. The entropy of modes under about 100 cm⁻¹ is damped by Grimme's formula. Only one conformer counts, so entropies and free energies of floppy molecules are rough. All the methods share these terms, and the spin–orbit shift.", "charges_and_bond_orders": "Intrinsic charges and spin populations come from the DFT code's own form of intrinsic atomic orbitals, and bond orders are Wiberg–Mayer indices in similar orbitals.", "spin_orbit_coupling": "Only degenerate radicals' first-order lowering is counted, from their PBE0 orbitals, or for a free atom from the DFT code's built-in PBE atom."}, "check_against_measurements": "This reaction counts as unchecked, as the check had too few cases like it. On 36 measured main-group bond enthalpies (nearly all to H, halogens or alkyls, and none of them to Ga or In), ωB97M-V is off by a mean of 10 kJ/mol (3.1%), and passes the marks that were set beforehand.", "check_of_the_search": "Of 139 random reactions that were searched again, with 2.5 times the effort and other random starts, 0 of 263 species and 2 of 32 saddles came out over 4 kJ/mol lower. The largest fall in a barrier was 41 kJ/mol (13%). The reaction enthalpies moved by a mean of 0.1 kJ/mol (0.04%). That leaves out 1 whose repeat hadn't ended.", "products_less_reactants": {"enthalpy_at_298_K_kJ_per_mol": {"ωB97M-V": 564.4, "PBE0-D3(BJ)": 551.0, "r²SCAN-D4": 561.3, "ωB97M(2)": 567.3, "CCSD(T)": 568.6}, "agreement": "The 5 values agree on its sign. They span 18 kJ/mol, or 3% of ωB97M-V's.", "its_parts_kJ_per_mol": {"ωB97M-V electronic energy": 572.4, "spin–orbit shift": -1.7, "PBE0-D3(BJ) zero-point energy": -9.7, "heating to 298 K": 3.4}, "PBE0-D3(BJ)_entropy_at_298_K_J_per_mol_K": 133, "ωB97M-V_Gibbs_energy_at_1_bar_kJ_per_mol": {"298 K": 525, "500 K": 497, "700 K": 470}, "D3(BJ)_dispersion's_part_of_PBE0's_value_kJ_per_mol": 0.6}, "the_broken_bond_in_PBE0-D3(BJ)": {"ligand": "F", "distances_Å": {"Ga–F": 1.77}, "bond_order": 0.67, "relaxed_force_constant_N_per_m": 357, "ligand's_intrinsic_charge_e": -0.59, "ligand's_Bader_charge_e": -0.76, "electronic_energy_to_part_the_unrelaxed_fragments_kJ_per_mol": 569, "their_relaxation_afterwards_kJ_per_mol": {"the rest": -11, "the ligand": 0}}, "ceilings_on_the_rate": {"method": "A rough ceiling, as no path was searched: the equilibrium constant, times the rate at which the two products would rejoin if every collision of hard spheres 5 Å across did so, and at most kT/h. A barrier to rejoining, a change of spin or the need to line up makes the real rate lower, perhaps by powers of ten. It's the forward rate alone, in the high-pressure limit, so a small molecule at a reactor's pressure can be far slower, and a surface far faster. The rates aren't checked against measurements, and an error of 10 kJ/mol changes one 8-fold at 300 °C. The methods share their entropies, whose error can be tenfold too, and isn't in the spread.", "200 °C": {"log10_of_the_rate_per_s": {"ωB97M-V": -45.3, "PBE0-D3(BJ)": -43.8, "r²SCAN-D4": -45.0, "ωB97M(2)": -45.6, "CCSD(T)": -45.8}, "spread_across_methods_in_powers_of_ten": 1.9, "in_ωB97M-V": {"set_by": "the products' parting", "ΔH_kJ_per_mol": 565, "log10_of_the_prefactor_of_exp(−ΔH/RT)_per_s": 17.1}}, "300 °C": {"log10_of_the_rate_per_s": {"ωB97M-V": -34.5, "PBE0-D3(BJ)": -33.2, "r²SCAN-D4": -34.2, "ωB97M(2)": -34.7, "CCSD(T)": -34.8}, "spread_across_methods_in_powers_of_ten": 1.6, "in_ωB97M-V": {"set_by": "the products' parting", "ΔH_kJ_per_mol": 565, "log10_of_the_prefactor_of_exp(−ΔH/RT)_per_s": 17.1}}, "400 °C": {"log10_of_the_rate_per_s": {"ωB97M-V": -26.8, "PBE0-D3(BJ)": -25.8, "r²SCAN-D4": -26.6, "ωB97M(2)": -27.0, "CCSD(T)": -27.1}, "spread_across_methods_in_powers_of_ten": 1.4, "in_ωB97M-V": {"set_by": "the products' parting", "ΔH_kJ_per_mol": 566, "log10_of_the_prefactor_of_exp(−ΔH/RT)_per_s": 17.1}}}, "species": [{"species": "GaMe2F", "name": "fluorodimethylgallium", "formula": "C2H6FGa", "spin": "singlet", "starts_relaxed": {"by the learned potential": 16, "by DFT, until clearly higher": 1}, "in_PBE0-D3(BJ)": {"bonds_to_the_centre": [{"ligand": "Me", "count": 2, "distances_Å": {"Ga–C": 1.941}, "bond_order": 0.88, "relaxed_force_constant_N_per_m": 244, "ligand's_intrinsic_charge_e": -0.29}, {"ligand": "F", "count": 1, "distances_Å": {"Ga–F": 1.77}, "bond_order": 0.67, "relaxed_force_constant_N_per_m": 357, "ligand's_intrinsic_charge_e": -0.59}], "angles_degrees": {"C–Ga–C": [136], "C–Ga–F": [112]}, "centre's_charge_e": {"intrinsic": 1.16, "Bader": 1.51}, "dipole_moment_D": 2.9, "highest_filled_level_eV": -8.04, "orbital_gap_eV": 7.39, "zero_point_energy_kJ_per_mol": 192.8, "entropy_at_298_K_J_per_mol_K": 348, "strongest_harmonic_infrared_bands_[cm⁻¹,km/mol]": [[184, 20], [622, 50], [641, 99], [751, 44], [784, 50]], "atoms_Å": "Ga 0.000 0.000 0.000; C 0.562 -1.839 0.264; H 1.650 -1.896 0.188; H 0.254 -2.236 1.230; H 0.146 -2.464 -0.529; C -0.900 1.354 1.059; H -0.329 2.283 1.028; H -1.034 1.049 2.097; H -1.881 1.556 0.623; F 0.406 0.589 -1.619"}}, {"species": "GaMe2", "name": "dimethylgallium", "formula": "C2H6Ga", "spin": "doublet", "⟨S²⟩_in_ωB97M-V": 0.752, "starts_relaxed": {"by the learned potential": 16, "by DFT, until clearly higher": 1}, "in_PBE0-D3(BJ)": {"bonds_to_the_centre": [{"ligand": "Me", "count": 2, "distances_Å": {"Ga–C": 1.987}, "bond_order": 0.91, "relaxed_force_constant_N_per_m": 194, "ligand's_intrinsic_charge_e": -0.29}], "angles_degrees": {"C–Ga–C": [119]}, "centre's_charge_e": {"intrinsic": 0.59, "Bader": 0.81}, "centre's_intrinsic_spin_population": 0.76, "dipole_moment_D": 0.6, "highest_filled_level_eV": -4.92, "orbital_gap_eV": 3.0, "zero_point_energy_kJ_per_mol": 183.1, "entropy_at_298_K_J_per_mol_K": 323, "strongest_harmonic_infrared_bands_[cm⁻¹,km/mol]": [[501, 15], [542, 47], [774, 46], [3034, 21], [3117, 23]], "atoms_Å": "Ga 0.000 0.000 0.000; C -1.288 1.513 0.033; H -2.284 1.221 0.361; H -0.901 2.288 0.702; H -1.352 1.936 -0.973; C 1.880 0.365 -0.533; H 2.501 -0.528 -0.547; H 2.306 1.087 0.170; H 1.880 0.819 -1.527"}}, {"species": "F", "name": "fluorine atom", "formula": "F", "smiles": "[F]", "spin": "doublet", "⟨S²⟩_in_ωB97M-V": 0.752}], "run_times": ["search over shapes, conformers and spins, with the learned potential OrbMol-v2, 2 runs (9 to 10 atoms): 18 to 27 s each on 4 vCPUs (AMD EPYC).", "PBE0-D3(BJ) relaxations and vibrations, in the DFT code, 3 runs (1 to 10 atoms): 4 to 87 s each on 4 vCPUs (AMD EPYC).", "single points in four functionals, with PBE0's charges and bond orders, in the DFT code, 3 runs (1 to 10 atoms): 3 to 61 s each on 4 vCPUs (AMD EPYC).", "CCSD(T) in a triple-zeta basis, and MP2 in a quadruple-zeta one, in the DFT code, 2 runs (9 to 10 atoms): 33 to 42 s each on 8 vCPUs (AMD EPYC).", "CCSD(T) in a triple-zeta basis, and MP2 in a quadruple-zeta one, in the DFT code (1 atoms): 4 s on 4 vCPUs (AMD EPYC).", "PBE0-D3(BJ) single points of the two unrelaxed fragments, in the DFT code (9 atoms): 7 s on 4 vCPUs (AMD EPYC)."]}